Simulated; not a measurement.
{"formula": "LaAg2Si2", "space_group": "P4/nmm", "property": "plasma frequency and Fermi velocity", "method": {"name": "r²SCAN", "program": "The DFT code and BoltzTraP2 26.3.1", "known_error": "In our tests on 28 metals, its plasma frequencies missed the measured ones by 13% in the median and were mostly too high, most of all in the magnets Fe and FeSn, at 1.7 and 2.6 times the measured."}, "notes": ["BoltzTraP2 interpolated the bands from 4464 irreducible k-points. The sums over the Fermi surface are at 300 K, without spin–orbit coupling. The plasma frequency is Drude's, unscreened. All electrons are taken to have one mean free path λ, which isn't calculated. Correlations that make electrons heavier are left out."], "values": {"plasma_frequency_eV": 4.02, "rms_fermi_velocity_1e5_m_per_s": 6.03, "resistivity_times_mean_free_path_1e-16_ohm_m2": 19.6, "lowest_plasma_frequency_eV": 3.37, "highest_plasma_frequency_eV": 4.31, "resistivity_times_mean_free_path_along_best_axis_1e-16_ohm_m2": 17.0, "resistivity_times_mean_free_path_along_worst_axis_1e-16_ohm_m2": 28.4}, "structure": {"origin_choice": 2, "cell": {"a": 4.383, "c": 10.449}, "sites": [["La", "2c", 0.25, 0.25, 0.2543], ["Ag", "2a", 0.75, 0.25, 0], ["Ag", "2c", 0.25, 0.25, 0.626], ["Si", "2b", 0.75, 0.25, 0.5], ["Si", "2c", 0.25, 0.25, 0.865]], "relaxed_in": "r²SCAN", "starting_structure": "a guess, made by putting other elements into a known structure and scaling its cell"}, "ground_state": {"method": "r²SCAN", "program": "dft", "energy_above_hull_meV_per_atom": 139, "magnetic_order": "none"}, "notes_on_the_results": {"notes": ["The plasma frequency is 4.31 eV in the ab plane and 3.37 along c, with a root mean square of 4.02. On their own k-mesh, these sums have 0.34 states per eV and atom at the Fermi level.", "The resistivity times λ is 17.0 × 10⁻¹⁶ Ω m² in the ab plane and 28.4 along c, with a harmonic mean of 19.6.", "The remaining notes are on the crystal's structure and ground state.", "The crystal lies 139 meV per atom above another structure of this formula, a measured one (COD 1509662) in space group I4/mmm."]}, "run_times": {"this_property": ["r²SCAN single point with band energies (10 atoms, 256 k-points, bands at 50 k-points): 25 s on 4 vCPUs (Intel Xeon).", "r²SCAN single point with band energies, 14 runs (10 atoms, 256 k-points): from 5 s (bands at 115 k-points) to 45 s (bands at 1,116 k-points) on 16 vCPUs, summing to 4.6 min.", "BoltzTraP2, band interpolation and Boltzmann transport, 5 runs (10 atoms, 5 bands): from 4 s (50 irreducible k-points) to 23 s (1,650 irreducible k-points) on 4 vCPUs (Intel Xeon), summing to 45 s.", "BoltzTraP2, band interpolation and Boltzmann transport (10 atoms, 5 bands, 4,464 irreducible k-points): 96 s on 32 vCPUs (AMD EPYC).", "Together these used 2.1 vCPU-hours."]}}